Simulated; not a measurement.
{"formula": "Ga7AlO12", "space_group": "P-1", "property": "point defect", "of": {"defect": "interstitial Al"}, "method": {"name": "r²SCAN supercell at one k-point, searched from several starting structures in PBEsol, corrected for its size, and set against HSE06's band edges", "program": "VASP 6.6.1, with our DFT code for the band edges and the permittivity, and pydefect 0.10.1 for the correction", "known_error": "This sort of defect wasn't checked systematically, but donors' levels deeper than 0.1 eV were 0.4 eV from measured ones on average, and anion vacancies' 0.6 eV; formation energies were 0.5 eV off for Schottky and Frenkel pairs, nearly all in halides, and a like calculation of neutral oxygen vacancies was 0.8 eV off."}, "notes": ["Charges from +3 to +1 were calculated, in a supercell of 120 atoms whose images lie 9.7 Å apart. There, at one mean-value k-point, away from Γ, VASP relaxed six defect structures with PBEsol, and then, with r²SCAN, the best at each charge that the defect held. A relaxation stops, often at its first step in the second functional, once it is predicted to gain under 4 meV more in the first or 8 meV in the second, and that gain is counted. One that runs out of steps may have up to 50 meV left. The size correction (after Kumagai and Oba) uses a static permittivity of 9.6 to 12.1 by axis.", "The remaining notes are on the crystal's structure and ground state.", "The gap in r²SCAN is typically 20 to 30% too narrow, by our tests."], "caution": "Some of these results are doubtful; see the notes after them.", "structure": {"cell": {"a": 7.48, "b": 7.593, "c": 8.363, "alpha": 72.73, "beta": 75.3, "gamma": 67.4}, "sites": [["Ga", "2i", 0.0273, 0.291, 0.2881], ["Ga", "2i", 0.0935, 0.0899, 0.7048], ["Ga", "2i", 0.1635, 0.6586, 0.0444], ["Ga", "2i", 0.2259, 0.4576, 0.4614], ["Ga", "2i", 0.2768, 0.0415, 0.0368], ["Ga", "2i", 0.3427, 0.8434, 0.4545], ["Ga", "2i", 0.4102, 0.4113, 0.7969], ["Al", "2i", 0.4709, 0.21, 0.2102], ["O", "2i", 0.0376, 0.3103, 0.5267], ["O", "2i", 0.0516, 0.276, 0.0557], ["O", "2i", 0.1235, 0.8831, 0.618], ["O", "2i", 0.1249, 0.8677, 0.1315], ["O", "2i", 0.197, 0.4721, 0.6954], ["O", "2i", 0.2207, 0.4358, 0.2195], ["O", "2i", 0.2924, 0.0622, 0.2753], ["O", "2i", 0.3099, 0.0189, 0.8047], ["O", "2i", 0.3752, 0.6338, 0.3697], ["O", "2i", 0.3802, 0.6229, 0.878], ["O", "2i", 0.4496, 0.2231, 0.4359], ["O", "2i", 0.4619, 0.1936, 0.9779]], "relaxed_in": "r²SCAN", "starting_structure": "an ordered model of a disordered alloy, made by putting other elements into a structure from the Materials Project or the Crystallography Open Database and relaxing it with the learned potential PET-OMat"}, "values": {"host_band_gap_eV": 4.38, "stable_charges": [3, 2], "further_charges_may_be_stable": true, "transition_levels": [{"charges": "+3/+2", "above_valence_band_eV": null, "below_conduction_band_eV": null}], "formation_energy_with_fermi_level_at_valence_band_top_eV": {"+3": -5.58, "+2": null}, "formation_energy_with_fermi_level_in_mid_gap_eV": 0.99, "growth_for_these_energies": {"favours_the_defect": "most", "chemical_potentials_from_elements_at_0_K_eV": {"Al": -3.23}, "in_equilibrium_with": ["solid Al₂O₃ from the Materials Project", "solid GaO from our own calculations"]}, "opposite_growth": {"chemical_potentials_from_elements_at_0_K_eV": {"Al": -6.62}, "in_equilibrium_with": ["O₂ gas at 1000 K and 1 bar", "solid Ga₂O₃ from the Materials Project"], "adds_to_formation_energy_eV": 3.39}}, "ground_state": {"method": "r²SCAN", "program": "our DFT code", "energy_above_hull_meV_per_atom": 2, "magnetic_order": "none"}, "notes_on_the_results": {"notes": ["Aligned by the mean electrostatic potential, HSE06's valence-band top lies 0.85 eV below r²SCAN's, and its conduction-band bottom 0.31 eV above r²SCAN's, whose gap is 3.21 eV with the supercell's settings. Unless it is said below, a deep level stays put while those edges move, so its depth changes by that edge's shift.", "The level (+3/+2) isn't settled: at a charge of +2, no state was found that holds its electron, but with a calculated band mass of 0.28 free-electron masses that would be bound too tightly for a hydrogen-like model. It isn't known whether the defect can turn negative.", "At a charge of +3, it has 4 O at 1.67 to 1.81 Å, and one Ga atom has moved 1.5 Å away from it.", "These energies put the crystal 2 meV per atom above its competing phases of other formulas, which is within the functional's error, so it is taken as level with them, which narrows the chemical potentials' range or fixes them. From its element at 0 K, whatever else that would form, it costs 3.23 eV less.", "These further numbers aren't settled. With a calculated band mass of 0.28 free-electron masses, a hydrogen-like model would bind the electron at a charge of +2 by roughly 0.31 eV, though it doesn't hold for so tight an orbit.", "Whether a charge more negative than +2 is stable isn't known, since that turns on an energy that this method can't give.", "These numbers aren't settled, and are only for information. With the Fermi level at the valence-band top, the formation energy came out at −1.45 eV or less at a charge of +2, 2.79 eV or less at +1 and 7.13 eV or less at 0. A bound isn't a run's energy, but that of the next charge with a weakly bound carrier added.", "O₂ is taken as no richer than at 1000 K and 1 bar, and all else is at 0 K. With the Fermi level less than 1.86 eV above the valence-band top its energy is below zero, so it would form until it had pushed the Fermi level back.", "The size correction reaches 1.8 eV, so the energy at a charge of +3 is less sure. Only its likeliest places were calculated, so a lower one may have been missed. Only the nearest neighbours are listed, so longer bonds may be left out. HSE06 often makes so wide a gap too narrow, by a few tenths of an eV or, in the widest, by over 2 eV, so levels may lie further from one edge or both than is given, and one just inside the true gap may be missed. The edges' error also passes into the formation energies of charged states, and of those with a shallow or localised carrier."]}, "run_times": {"this_property": ["Our DFT code, r²SCAN single point (40 atoms, 3×3×3 k-mesh): 16 s on 4 vCPUs (AMD EPYC 9R45).", "Our DFT code, HSE06 single point with band energies (40 atoms, 18 k-points, bands at 1 k-point): 4.1 min on 16 vCPUs (AMD EPYC).", "Our DFT code, r²SCAN single point with band energies (40 atoms, 48 k-points, bands at 4 k-points): 19 s on 16 vCPUs (AMD EPYC).", "Our DFT code, r²SCAN DFPT Γ-point phonons, permittivity and Born charges with their ground state (40 atoms, 3×3×3 k-mesh, further k-points of its own for the field's response): 4.3 min on 16 vCPUs (AMD EPYC).", "pydefect, finite-size charge corrections, 7 runs: 1 to 3 s each on 4 vCPUs (AMD EPYC), summing to 13 s.", "Its runs, timed or not, include those on the perfect crystal, and any on an element, but not those behind its hull of competing phases."]}}